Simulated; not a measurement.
{"formula": "TiVSe2I2", "space_group": "Imm2", "property": "Bader charges", "method": {"name": "r²SCAN+rVV10, with Bader's analysis of the density", "program": "our DFT code", "known_error": "In our tests on over 100 crystals, our DFT code's and VASP's mean charges of an element differed by 0.01 e in the median, and by about 0.3 e at most, in perchlorates, where our DFT code's match a calculation with all the electrons."}, "notes": ["A Bader charge is not an oxidation state: in a salt it's usually smaller, and in an alloy it also counts how the atoms share the space.", "Our own script averages the atoms' charges, and gives any maximum of the density on a bond between two like atoms of a non-metal or metalloid to those atoms.", "The values leave out spin–orbit coupling.", "The remaining notes are on the crystal's structure and ground state.", "Without a U, the gap in r²SCAN+rVV10 of a compound with moments on an open d shell can be several times too narrow.", "r²SCAN+rVV10 can choose the wrong magnetic order, or give one to a crystal that really has none."], "values": {"mean_charges_e": {"Ti": 1.59, "V": 1.31, "Se": -0.92, "I": -0.53}, "mean_basin_volumes_Å3": {"Ti": 10.6, "V": 11.4, "Se": 31.2, "I": 37.0}}, "structure": {"cell": {"a": 7.6, "b": 7.67, "c": 10.869}, "sites": [["Ti", "4d", 0, 0.2062, 0], ["V", "4c", 0.2116, 0, 0.2152], ["Se", "4c", 0.2484, 0, 0.9803], ["Se", "4d", 0, 0.25, 0.2248], ["I", "4c", 0.2502, 0, 0.4758], ["I", "4d", 0, 0.2572, 0.7295]], "relaxed_in": "r²SCAN+rVV10", "starting_structure": "a calculated one, made by putting other elements into a structure from the Materials Project or the Crystallography Open Database and relaxing it with the learned potential PET-OMat"}, "ground_state": {"method": "r²SCAN+rVV10", "program": "our DFT code", "energy_above_hull_meV_per_atom": 16, "magnetic_order": "ferromagnetic"}, "run_times": {"this_property": ["Our DFT code, r²SCAN+rVV10 single point with Bader charges (12 atoms, 5×5×5 k-mesh, spin-polarised): 49 s on 16 vCPUs (Intel Xeon)."]}}